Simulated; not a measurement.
{"material": "amorphous Si₀.₇P₀.₃O₂.₁₅ on GaN", "family": "amorphous insulators on GaN and silicon carbide", "design": {"channel": "GaN", "host": "Si", "guest": "P", "share": 0.3, "nitrogen": 0}, "what": "one periodic stack of amorphous Si₀.₇P₀.₃O₂.₁₅ and GaN(0001), with two interfaces", "formula": "Ga120H18N120O95P12Si28", "method": "Quenched from the melt with the learned potential PET-MAD, and partly relaxed in r²SCAN with the channel's inner planes held. The barriers use this stack's line-up, HSE06 edges for the channel, and dielectric-dependent PBE0 edges for the vibrating glass. The channel is two mirrored halves, whose backs are capped with hydrogen and face each other across a gap.", "check_against_measurements": {"summary": "Barriers for holes were compared with 18 photoemission values from three groups, mostly of simple oxides on GaN. A change of insulator within one group's values was 0.63 eV off, against 1.03 eV for predicting no change, but among the metal oxides alone it was hardly better than predicting no change. Barriers for electrons failed the same check (1.6 eV off, no better than no change), and oxynitrides, the interface's own dipole and the other properties are unchecked.", "properties": {"barrier for holes": {"bar": "missed, with an error in a change of 0.63 eV, where 0.5 was allowed and predicting no change gives 1.03", "least_change_taken_as_resolved": "0.65 eV"}}, "failed": {"barrier for electrons": "an error in a change of 1.63 eV, against a bar of 0.50 and 1.60 for predicting no change"}}, "known_limit": "Against 12 measured cases on GaN and SiC, ten of this method's conduction edges were within about 0.8 eV, as often high as low. MgO's was about 3 eV too low, and that of an oxide of Al and Ti 1.5 eV too high. So a change in the barrier for electrons between insulators was no better than predicting none.", "caveats": ["By our own rule, a cell is partly crystallised if its cations' strongest Bragg peak is over half a perfect crystal's. Glassy ones have 0.15 to 0.4 of it, and some lie between.", "The hybrid's gaps of these glasses can miss those of real films by about 2 eV either way. Silica's is 9.9 eV against a measured 8.9 (Afanas'ev and Stesmans, 2000), and MgO's barriers on GaN are 2.3 eV for holes and 0.1 for electrons, against a measured 1.2 and 2.8 (Supardan and colleagues, 2019)."], "against_photoemission": "This very pair wasn't compared. In the check's SiO₂ on GaN, the barrier for holes is within 0.1 eV of the median of 2 series of measurements (whose values span 1.2 eV). This design may miss by another amount.", "quench_ps": 13.8, "partly_crystallised": false, "strongest_bragg_peak_of_the_cations": 0.2, "barriers_ev": {"electrons": 4.683, "holes": 1.533}, "r2scan_gap_at_one_k_point_ev": 1.735, "largest_force_left_ev_angstrom": 0.041, "structure_from_learned_potential": {"lattice_angstrom": [[9.567, 5.524, 0.0], [-9.567, 5.524, 0.0], [0.0, 0.0, 48.309]], "sites_fractional": [["Ga", 0.9917, 0.4949, 0.5821], ["Ga", 0.1737, 0.8336, 0.5826], ["Ga", 0.9978, 0.0024, 0.5815], ["Ga", 0.1594, 0.3358, 0.5799], ["Ga", 0.3342, 0.6663, 0.5803], ["Ga", 0.3171, 0.1583, 0.5828], ["Ga", 0.4978, 0.4986, 0.5798], ["Ga", 0.6645, 0.8325, 0.578], ["Ga", 0.5026, 0.9996, 0.5786], ["Ga", 0.6655, 0.3406, 0.5821], ["Ga", 0.8348, 0.6708, 0.5785], ["Ga", 0.8296, 0.1669, 0.5812], ["N", 0.1628, 0.6607, 0.5688], ["N", 0.3335, 0.0026, 0.5678], ["N", 0.16, 0.1704, 0.5674], ["N", 0.3301, 0.4976, 0.5673], ["N", 0.4969, 0.8287, 0.5654], ["N", 0.4902, 0.3264, 0.5696], ["N", 0.6641, 0.6634, 0.5667], ["N", 0.8333, 0.0015, 0.5664], ["N", 0.6665, 0.1734, 0.5681], ["N", 0.8326, 0.5037, 0.5667], ["N", 0.008, 0.8398, 0.5684], ["N", 0.9937, 0.3323, 0.5672], ["Ga", 0.1657, 0.6655, 0.5278], ["Ga", 0.3329, 0.0005, 0.5274], ["Ga", 0.1658, 0.1672, 0.5271], ["Ga", 0.3327, 0.4997, 0.5269], ["Ga", 0.4993, 0.8323, 0.526], ["Ga", 0.4984, 0.3314, 0.528], ["Ga", 0.6663, 0.6661, 0.5265], ["Ga", 0.8343, 0.001, 0.5268], ["Ga", 0.6674, 0.1682, 0.5274], ["Ga", 0.8336, 0.5001, 0.5269], ["Ga", 0.0024, 0.8353, 0.5275], ["Ga", 0.9989, 0.3332, 0.5271], ["N", 0.0, 0.5, 0.5138], ["N", 0.1667, 0.8333, 0.5138], ["N", 0.0, 0.0, 0.5138], ["N", 0.1667, 0.3333, 0.5138], ["N", 0.3333, 0.6667, 0.5138], ["N", 0.3333, 0.1667, 0.5138], ["N", 0.5, 0.5, 0.5138], ["N", 0.6667, 0.8333, 0.5138], ["N", 0.5, 0.0, 0.5138], ["N", 0.6667, 0.3333, 0.5138], ["N", 0.8333, 0.6667, 0.5138], ["N", 0.8333, 0.1667, 0.5138], ["Ga", 0.0, 0.5, 0.4733], ["Ga", 0.1667, 0.8333, 0.4733], ["Ga", 0.0, 0.0, 0.4733], ["Ga", 0.1667, 0.3333, 0.4733], ["Ga", 0.3333, 0.6667, 0.4733], ["Ga", 0.3333, 0.1667, 0.4733], ["Ga", 0.5, 0.5, 0.4733], ["Ga", 0.6667, 0.8333, 0.4733], ["Ga", 0.5, 0.0, 0.4733], ["Ga", 0.6667, 0.3333, 0.4733], ["Ga", 0.8333, 0.6667, 0.4733], ["Ga", 0.8333, 0.1667, 0.4733], ["N", 0.1667, 0.6667, 0.46], ["N", 0.3333, 1.0, 0.46], ["N", 0.1667, 0.1667, 0.46], ["N", 0.3333, 0.5, 0.46], ["N", 0.5, 0.8333, 0.46], ["N", 0.5, 0.3333, 0.46], ["N", 0.6667, 0.6667, 0.46], ["N", 0.8333, 1.0, 0.46], ["N", 0.6667, 0.1667, 0.46], ["N", 0.8333, 0.5, 0.46], ["N", 0.0, 0.8333, 0.46], ["N", 1.0, 0.3333, 0.46], ["Ga", 0.1667, 0.6667, 0.4195], ["Ga", 0.3333, 1.0, 0.4195], ["Ga", 0.1667, 0.1667, 0.4195], ["Ga", 0.3333, 0.5, 0.4195], ["Ga", 0.5, 0.8333, 0.4195], ["Ga", 0.5, 0.3333, 0.4195], ["Ga", 0.6667, 0.6667, 0.4195], ["Ga", 0.8333, 1.0, 0.4195], ["Ga", 0.6667, 0.1667, 0.4195], ["Ga", 0.8333, 0.5, 0.4195], ["Ga", 0.0, 0.8333, 0.4195], ["Ga", 1.0, 0.3333, 0.4195], ["N", 0.0, 0.5, 0.4063], ["N", 0.1667, 0.8333, 0.4063], ["N", 0.0, 0.0, 0.4063], ["N", 0.1667, 0.3333, 0.4063], ["N", 0.3333, 0.6667, 0.4063], ["N", 0.3333, 0.1667, 0.4063], ["N", 0.5, 0.5, 0.4063], ["N", 0.6667, 0.8333, 0.4063], ["N", 0.5, 0.0, 0.4063], ["N", 0.6667, 0.3333, 0.4063], ["N", 0.8333, 0.6667, 0.4063], ["N", 0.8333, 0.1667, 0.4063], ["Ga", 0.0, 0.5, 0.3657], ["Ga", 0.1667, 0.8333, 0.3657], ["Ga", 0.0, 0.0, 0.3657], ["Ga", 0.1667, 0.3333, 0.3657], ["Ga", 0.3333, 0.6667, 0.3657], ["Ga", 0.3333, 0.1667, 0.3657], ["Ga", 0.5, 0.5, 0.3657], ["Ga", 0.6667, 0.8333, 0.3657], ["Ga", 0.5, 0.0, 0.3657], ["Ga", 0.6667, 0.3333, 0.3657], ["Ga", 0.8333, 0.6667, 0.3657], ["Ga", 0.8333, 0.1667, 0.3657], ["N", 0.1667, 0.6667, 0.3525], ["N", 0.3333, 1.0, 0.3525], ["N", 0.1667, 0.1667, 0.3525], ["N", 0.3333, 0.5, 0.3525], ["N", 0.5, 0.8333, 0.3525], ["N", 0.5, 0.3333, 0.3525], ["N", 0.6667, 0.6667, 0.3525], ["N", 0.8333, 1.0, 0.3525], ["N", 0.6667, 0.1667, 0.3525], ["N", 0.8333, 0.5, 0.3525], ["N", 0.0, 0.8333, 0.3525], ["N", 1.0, 0.3333, 0.3525], ["H", 0.3333, 1.0, 0.3314], ["H", 0.1667, 0.1667, 0.3314], ["H", 0.3333, 0.5, 0.3314], ["H", 0.5, 0.8333, 0.3314], ["H", 0.6667, 0.6667, 0.3314], ["H", 0.6667, 0.1667, 0.3314], ["H", 0.8333, 0.5, 0.3314], ["H", 0.0, 0.8333, 0.3314], ["H", 1.0, 0.3333, 0.3314], ["Ga", 0.0018, 0.5058, 0.0015], ["Ga", 0.1699, 0.8333, 0.0047], ["Ga", 0.0064, 0.9987, 0.9981], ["Ga", 0.1736, 0.332, 0.9968], ["Ga", 0.3301, 0.6612, 0.001], ["Ga", 0.337, 0.1651, 0.0], ["Ga", 0.5032, 0.5075, 0.9989], ["Ga", 0.671, 0.8316, 0.9996], ["Ga", 0.5081, 0.9978, 0.9998], ["Ga", 0.6724, 0.3396, 0.0008], ["Ga", 0.8346, 0.6694, 0.0022], ["Ga", 0.8317, 0.1663, 0.0043], ["N", 0.1666, 0.6659, 0.0153], ["N", 0.3436, 0.002, 0.014], ["N", 0.1692, 0.1654, 0.0124], ["N", 0.3314, 0.4956, 0.0133], ["N", 0.5006, 0.8273, 0.013], ["N", 0.501, 0.3358, 0.0114], ["N", 0.6684, 0.6666, 0.0149], ["N", 0.84, 0.0029, 0.0118], ["N", 0.6686, 0.1702, 0.014], ["N", 0.8377, 0.5027, 0.0153], ["N", 0.0019, 0.8365, 0.0145], ["N", 0.0035, 0.3348, 0.0105], ["Ga", 0.1669, 0.6663, 0.055], ["Ga", 0.3359, 0.0014, 0.0542], ["Ga", 0.1668, 0.1666, 0.053], ["Ga", 0.3333, 0.499, 0.0534], ["Ga", 0.4999, 0.8321, 0.0535], ["Ga", 0.4999, 0.3344, 0.053], ["Ga", 0.6663, 0.666, 0.0542], ["Ga", 0.8344, 0.9988, 0.0536], ["Ga", 0.6659, 0.1672, 0.0544], ["Ga", 0.834, 0.5006, 0.0547], ["Ga", 0.9994, 0.8338, 0.0544], ["Ga", 0.0023, 0.3347, 0.0534], ["N", 0.0, 0.5, 0.067], ["N", 0.1667, 0.8333, 0.067], ["N", 0.0, 0.0, 0.067], ["N", 0.1667, 0.3333, 0.067], ["N", 0.3333, 0.6667, 0.067], ["N", 0.3333, 0.1667, 0.067], ["N", 0.5, 0.5, 0.067], ["N", 0.6667, 0.8333, 0.067], ["N", 0.5, 0.0, 0.067], ["N", 0.6667, 0.3333, 0.067], ["N", 0.8333, 0.6667, 0.067], ["N", 0.8333, 0.1667, 0.067], ["Ga", 0.0, 0.5, 0.1075], ["Ga", 0.1667, 0.8333, 0.1075], ["Ga", 0.0, 0.0, 0.1075], ["Ga", 0.1667, 0.3333, 0.1075], ["Ga", 0.3333, 0.6667, 0.1075], ["Ga", 0.3333, 0.1667, 0.1075], ["Ga", 0.5, 0.5, 0.1075], ["Ga", 0.6667, 0.8333, 0.1075], ["Ga", 0.5, 0.0, 0.1075], ["Ga", 0.6667, 0.3333, 0.1075], ["Ga", 0.8333, 0.6667, 0.1075], ["Ga", 0.8333, 0.1667, 0.1075], ["N", 0.1667, 0.6667, 0.1208], ["N", 0.3333, 1.0, 0.1208], ["N", 0.1667, 0.1667, 0.1208], ["N", 0.3333, 0.5, 0.1208], ["N", 0.5, 0.8333, 0.1208], ["N", 0.5, 0.3333, 0.1208], ["N", 0.6667, 0.6667, 0.1208], ["N", 0.8333, 1.0, 0.1208], ["N", 0.6667, 0.1667, 0.1208], ["N", 0.8333, 0.5, 0.1208], ["N", 0.0, 0.8333, 0.1208], ["N", 1.0, 0.3333, 0.1208], ["Ga", 0.1667, 0.6667, 0.1613], ["Ga", 0.3333, 1.0, 0.1613], ["Ga", 0.1667, 0.1667, 0.1613], ["Ga", 0.3333, 0.5, 0.1613], ["Ga", 0.5, 0.8333, 0.1613], ["Ga", 0.5, 0.3333, 0.1613], ["Ga", 0.6667, 0.6667, 0.1613], ["Ga", 0.8333, 1.0, 0.1613], ["Ga", 0.6667, 0.1667, 0.1613], ["Ga", 0.8333, 0.5, 0.1613], ["Ga", 0.0, 0.8333, 0.1613], ["Ga", 1.0, 0.3333, 0.1613], ["N", 0.0, 0.5, 0.1745], ["N", 0.1667, 0.8333, 0.1745], ["N", 0.0, 0.0, 0.1745], ["N", 0.1667, 0.3333, 0.1745], ["N", 0.3333, 0.6667, 0.1745], ["N", 0.3333, 0.1667, 0.1745], ["N", 0.5, 0.5, 0.1745], ["N", 0.6667, 0.8333, 0.1745], ["N", 0.5, 0.0, 0.1745], ["N", 0.6667, 0.3333, 0.1745], ["N", 0.8333, 0.6667, 0.1745], ["N", 0.8333, 0.1667, 0.1745], ["Ga", 0.0, 0.5, 0.215], ["Ga", 0.1667, 0.8333, 0.215], ["Ga", 0.0, 0.0, 0.215], ["Ga", 0.1667, 0.3333, 0.215], ["Ga", 0.3333, 0.6667, 0.215], ["Ga", 0.3333, 0.1667, 0.215], ["Ga", 0.5, 0.5, 0.215], ["Ga", 0.6667, 0.8333, 0.215], ["Ga", 0.5, 0.0, 0.215], ["Ga", 0.6667, 0.3333, 0.215], ["Ga", 0.8333, 0.6667, 0.215], ["Ga", 0.8333, 0.1667, 0.215], ["N", 0.1667, 0.6667, 0.2283], ["N", 0.3333, 1.0, 0.2283], ["N", 0.1667, 0.1667, 0.2283], ["N", 0.3333, 0.5, 0.2283], ["N", 0.5, 0.8333, 0.2283], ["N", 0.5, 0.3333, 0.2283], ["N", 0.6667, 0.6667, 0.2283], ["N", 0.8333, 1.0, 0.2283], ["N", 0.6667, 0.1667, 0.2283], ["N", 0.8333, 0.5, 0.2283], ["N", 0.0, 0.8333, 0.2283], ["N", 1.0, 0.3333, 0.2283], ["H", 0.3333, 1.0, 0.2494], ["H", 0.1667, 0.1667, 0.2494], ["H", 0.3333, 0.5, 0.2494], ["H", 0.5, 0.8333, 0.2494], ["H", 0.6667, 0.6667, 0.2494], ["H", 0.6667, 0.1667, 0.2494], ["H", 0.8333, 0.5, 0.2494], ["H", 0.0, 0.8333, 0.2494], ["H", 1.0, 0.3333, 0.2494], ["O", 0.6478, 0.7727, 0.7025], ["O", 0.8135, 0.135, 0.6188], ["O", 0.2611, 0.5216, 0.762], ["O", 0.685, 0.4672, 0.7016], ["O", 0.0088, 0.5379, 0.7773], ["O", 0.217, 0.0964, 0.671], ["P", 0.4606, 0.5524, 0.8431], ["O", 0.1552, 0.9815, 0.8187], ["O", 0.9289, 0.4615, 0.8767], ["O", 0.3013, 0.8699, 0.8818], ["O", 0.5772, 0.5285, 0.8284], ["Si", 0.9512, 0.3507, 0.8568], ["O", 0.855, 0.7217, 0.6153], ["O", 0.2515, 0.8914, 0.7795], ["O", 0.5584, 0.3737, 0.7488], ["O", 0.4965, 0.9957, 0.7581], ["O", 0.0659, 0.7247, 0.7397], ["O", 0.4183, 0.9407, 0.9278], ["O", 0.8435, 0.6551, 0.9651], ["Si", 0.2065, 0.8695, 0.8116], ["O", 0.487, 0.2202, 0.6872], ["Si", 0.375, 0.9111, 0.6333], ["O", 0.5091, 0.1813, 0.8386], ["O", 0.2246, 0.8247, 0.6184], ["O", 0.2933, 0.9324, 0.6932], ["O", 0.1533, 0.192, 0.8489], ["O", 0.6943, 0.6445, 0.7418], ["O", 0.4386, 0.5417, 0.7255], ["O", 0.1799, 0.8506, 0.9667], ["O", 0.7177, 0.3729, 0.9646], ["P", 0.1459, 0.3526, 0.6488], ["O", 0.9062, 0.6049, 0.6528], ["Si", 0.5541, 0.9232, 0.7375], ["O", 0.3172, 0.1149, 0.962], ["Si", 0.3716, 0.0283, 0.7647], ["P", 0.9908, 0.5776, 0.7471], ["O", 0.2879, 0.071, 0.8664], ["P", 0.3294, 0.8127, 0.6906], ["O", 0.2011, 0.9503, 0.9214], ["O", 0.1193, 0.4002, 0.8621], ["Si", 0.1164, 0.0598, 0.643], ["P", 0.8653, 0.9031, 0.8514], ["O", 0.8236, 0.5413, 0.8182], ["O", 0.462, 0.8682, 0.7094], ["Si", 0.3929, 0.0142, 0.8571], ["O", 0.1253, 0.4564, 0.9251], ["Si", 0.1235, 0.3081, 0.9298], ["O", 0.3867, 0.8261, 0.6605], ["Si", 0.7449, 0.6039, 0.8359], ["O", 0.692, 0.8469, 0.615], ["Si", 0.598, 0.6968, 0.9452], ["O", 0.6945, 0.2397, 0.7143], ["Si", 0.0564, 0.3942, 0.705], ["O", 0.8327, 0.2487, 0.7574], ["O", 0.7675, 0.2477, 0.8442], ["O", 0.2199, 0.1018, 0.6165], ["Si", 0.8029, 0.4053, 0.8981], ["O", 0.6547, 0.3219, 0.8803], ["O", 0.3009, 0.3169, 0.7519], ["O", 0.5042, 0.5579, 0.9631], ["O", 0.7981, 0.2886, 0.9191], ["O", 0.1894, 0.3122, 0.9598], ["Si", 0.3508, 0.0806, 0.6756], ["O", 0.7808, 0.7248, 0.664], ["P", 0.2953, 0.4492, 0.7412], ["O", 0.6863, 0.4066, 0.6179], ["Si", 0.5846, 0.6884, 0.7309], ["P", 0.2792, 0.8663, 0.9122], ["O", 0.9864, 0.432, 0.8262], ["O", 0.0312, 0.8763, 0.6516], ["O", 0.2241, 0.6688, 0.697], ["Si", 0.1566, 0.05, 0.8483], ["O", 0.5412, 0.6585, 0.8675], ["O", 0.7117, 0.0339, 0.7269], ["Si", 0.6916, 0.5007, 0.7345], ["O", 0.5098, 0.7715, 0.9342], ["O", 0.8234, 0.5285, 0.9188], ["O", 0.8987, 0.2088, 0.8795], ["O", 0.8277, 0.5082, 0.7474], ["Si", 0.8377, 0.1704, 0.9102], ["O", 0.0937, 0.2004, 0.6553], ["Si", 0.8205, 0.4444, 0.637], ["O", 0.3859, 0.5946, 0.8244], ["Si", 0.6774, 0.6835, 0.8853], ["O", 0.5477, 0.0627, 0.873], ["O", 0.9967, 0.5359, 0.9605], ["O", 0.5068, 0.9536, 0.6142], ["O", 0.3584, 0.644, 0.6189], ["O", 0.9177, 0.2381, 0.7079], ["O", 0.4041, 0.0578, 0.6463], ["P", 0.8995, 0.7363, 0.6451], ["O", 0.757, 0.3416, 0.664], ["P", 0.7945, 0.197, 0.7292], ["O", 0.0148, 0.4834, 0.7254], ["O", 0.0545, 0.9865, 0.96], ["P", 0.4231, 0.5759, 0.6357], ["O", 0.0889, 0.7116, 0.8184], ["O", 0.0111, 0.9324, 0.863], ["O", 0.7178, 0.8207, 0.9641], ["Si", 0.2054, 0.3246, 0.8691], ["O", 0.4097, 0.1706, 0.7832], ["O", 0.9596, 0.1835, 0.9313], ["Si", 0.8341, 0.5192, 0.9518], ["O", 0.2672, 0.6335, 0.9657], ["O", 0.1823, 0.7139, 0.9211], ["O", 0.562, 0.7927, 0.7507], ["P", 0.1857, 0.9795, 0.9533], ["Si", 0.6785, 0.7877, 0.6703], ["O", 0.595, 0.008, 0.9667], ["O", 0.1994, 0.2893, 0.9026], ["Si", 0.1494, 0.5867, 0.9432], ["Si", 0.8026, 0.9927, 0.629], ["O", 0.6515, 0.6534, 0.9176], ["O", 0.3721, 0.4174, 0.861], ["O", 0.7611, 0.9515, 0.6618], ["O", 0.4886, 0.5086, 0.6187], ["O", 0.8587, 0.0164, 0.8377], ["Si", 0.9764, 0.5516, 0.8101], ["O", 0.1912, 0.3869, 0.7159], ["O", 0.6971, 0.0214, 0.9165], ["O", 0.3092, 0.4546, 0.6553], ["O", 0.5249, 0.6759, 0.6574], ["O", 0.134, 0.3711, 0.6181], ["Si", 0.6546, 0.3161, 0.69], ["Si", 0.4035, 0.2512, 0.755], ["O", 0.7423, 0.5957, 0.8701], ["O", 0.7824, 0.8491, 0.8796], ["O", 0.9424, 0.4483, 0.6186], ["O", 0.343, 0.9117, 0.8307], ["O", 0.8161, 0.7728, 0.8312], ["Si", 0.5639, 0.937, 0.9363], ["P", 0.6304, 0.2101, 0.8575], ["O", 0.964, 0.0137, 0.6216], ["O", 0.3443, 0.1035, 0.7374], ["O", 0.0755, 0.4047, 0.6701]]}, "structure_after_r2scan": {"lattice_angstrom": [[9.567, 5.524, 0.0], [-9.567, 5.524, 0.0], [0.0, 0.0, 48.309]], "sites_fractional": [["Ga", 0.9909, 0.4944, 0.5825], ["Ga", 0.1692, 0.832, 0.5819], ["Ga", 0.9969, 0.0021, 0.5818], ["Ga", 0.1583, 0.3355, 0.5803], ["Ga", 0.3339, 0.6662, 0.5801], ["Ga", 0.3151, 0.157, 0.5832], ["Ga", 0.4967, 0.4981, 0.5801], ["Ga", 0.6643, 0.832, 0.578], ["Ga", 0.4994, 0.9969, 0.5794], ["Ga", 0.6648, 0.3402, 0.5825], ["Ga", 0.8341, 0.6701, 0.5784], ["Ga", 0.8281, 0.1654, 0.5815], ["N", 0.1624, 0.6601, 0.5687], ["N", 0.3318, 0.0017, 0.5679], ["N", 0.1591, 0.1701, 0.5676], ["N", 0.3291, 0.4968, 0.5674], ["N", 0.4972, 0.8286, 0.5654], ["N", 0.4894, 0.3262, 0.5698], ["N", 0.6633, 0.6625, 0.5668], ["N", 0.833, 0.0014, 0.5665], ["N", 0.6639, 0.1711, 0.5687], ["N", 0.8318, 0.5028, 0.5668], ["N", 0.0056, 0.8397, 0.5679], ["N", 0.9925, 0.3316, 0.5674], ["Ga", 0.1655, 0.6653, 0.5278], ["Ga", 0.3329, 0.0006, 0.5276], ["Ga", 0.1656, 0.1672, 0.5273], ["Ga", 0.3326, 0.4995, 0.527], ["Ga", 0.4994, 0.8325, 0.5261], ["Ga", 0.4982, 0.3313, 0.5282], ["Ga", 0.6662, 0.666, 0.5266], ["Ga", 0.8344, 0.0011, 0.5268], ["Ga", 0.6668, 0.1678, 0.5278], ["Ga", 0.8336, 0.5, 0.527], ["Ga", 0.002, 0.8354, 0.5274], ["Ga", 0.9987, 0.3331, 0.5273], ["N", 0.0, 0.5, 0.5138], ["N", 0.1667, 0.8333, 0.5138], ["N", 0.0, 0.0, 0.5138], ["N", 0.1667, 0.3333, 0.5138], ["N", 0.3333, 0.6667, 0.5138], ["N", 0.3333, 0.1667, 0.5138], ["N", 0.5, 0.5, 0.5138], ["N", 0.6667, 0.8333, 0.5138], ["N", 0.5, 0.0, 0.5138], ["N", 0.6667, 0.3333, 0.5138], ["N", 0.8333, 0.6667, 0.5138], ["N", 0.8333, 0.1667, 0.5138], ["Ga", 0.0, 0.5, 0.4733], ["Ga", 0.1667, 0.8333, 0.4733], ["Ga", 0.0, 0.0, 0.4733], ["Ga", 0.1667, 0.3333, 0.4733], ["Ga", 0.3333, 0.6667, 0.4733], ["Ga", 0.3333, 0.1667, 0.4733], ["Ga", 0.5, 0.5, 0.4733], ["Ga", 0.6667, 0.8333, 0.4733], ["Ga", 0.5, 0.0, 0.4733], ["Ga", 0.6667, 0.3333, 0.4733], ["Ga", 0.8333, 0.6667, 0.4733], ["Ga", 0.8333, 0.1667, 0.4733], ["N", 0.1667, 0.6667, 0.46], ["N", 0.3333, 1.0, 0.46], ["N", 0.1667, 0.1667, 0.46], ["N", 0.3333, 0.5, 0.46], ["N", 0.5, 0.8333, 0.46], ["N", 0.5, 0.3333, 0.46], ["N", 0.6667, 0.6667, 0.46], ["N", 0.8333, 1.0, 0.46], ["N", 0.6667, 0.1667, 0.46], ["N", 0.8333, 0.5, 0.46], ["N", 0.0, 0.8333, 0.46], ["N", 1.0, 0.3333, 0.46], ["Ga", 0.1667, 0.6667, 0.4195], ["Ga", 0.3333, 1.0, 0.4195], ["Ga", 0.1667, 0.1667, 0.4195], ["Ga", 0.3333, 0.5, 0.4195], ["Ga", 0.5, 0.8333, 0.4195], ["Ga", 0.5, 0.3333, 0.4195], ["Ga", 0.6667, 0.6667, 0.4195], ["Ga", 0.8333, 1.0, 0.4195], ["Ga", 0.6667, 0.1667, 0.4195], ["Ga", 0.8333, 0.5, 0.4195], ["Ga", 0.0, 0.8333, 0.4195], ["Ga", 1.0, 0.3333, 0.4195], ["N", 0.0, 0.5, 0.4063], ["N", 0.1667, 0.8333, 0.4063], ["N", 0.0, 0.0, 0.4063], ["N", 0.1667, 0.3333, 0.4063], ["N", 0.3333, 0.6667, 0.4063], ["N", 0.3333, 0.1667, 0.4063], ["N", 0.5, 0.5, 0.4063], ["N", 0.6667, 0.8333, 0.4063], ["N", 0.5, 0.0, 0.4063], ["N", 0.6667, 0.3333, 0.4063], ["N", 0.8333, 0.6667, 0.4063], ["N", 0.8333, 0.1667, 0.4063], ["Ga", 0.0, 0.5, 0.3657], ["Ga", 0.1667, 0.8333, 0.3657], ["Ga", 0.0, 0.0, 0.3657], ["Ga", 0.1667, 0.3333, 0.3657], ["Ga", 0.3333, 0.6667, 0.3657], ["Ga", 0.3333, 0.1667, 0.3657], ["Ga", 0.5, 0.5, 0.3657], ["Ga", 0.6667, 0.8333, 0.3657], ["Ga", 0.5, 0.0, 0.3657], ["Ga", 0.6667, 0.3333, 0.3657], ["Ga", 0.8333, 0.6667, 0.3657], ["Ga", 0.8333, 0.1667, 0.3657], ["N", 0.1667, 0.6667, 0.3525], ["N", 0.3333, 1.0, 0.3525], ["N", 0.1667, 0.1667, 0.3525], ["N", 0.3333, 0.5, 0.3525], ["N", 0.5, 0.8333, 0.3525], ["N", 0.5, 0.3333, 0.3525], ["N", 0.6667, 0.6667, 0.3525], ["N", 0.8333, 1.0, 0.3525], ["N", 0.6667, 0.1667, 0.3525], ["N", 0.8333, 0.5, 0.3525], ["N", 0.0, 0.8333, 0.3525], ["N", 1.0, 0.3333, 0.3525], ["H", 0.3333, 1.0, 0.3314], ["H", 0.1667, 0.1667, 0.3314], ["H", 0.3333, 0.5, 0.3314], ["H", 0.5, 0.8333, 0.3314], ["H", 0.6667, 0.6667, 0.3314], ["H", 0.6667, 0.1667, 0.3314], ["H", 0.8333, 0.5, 0.3314], ["H", 0.0, 0.8333, 0.3314], ["H", 1.0, 0.3333, 0.3314], ["Ga", 0.0016, 0.5064, 0.001], ["Ga", 0.1702, 0.8346, 0.0044], ["Ga", 0.0057, 0.999, 0.9978], ["Ga", 0.1726, 0.3318, 0.9956], ["Ga", 0.3292, 0.6621, 0.9999], ["Ga", 0.3373, 0.1659, 0.9997], ["Ga", 0.5064, 0.5101, 0.9976], ["Ga", 0.672, 0.8334, 0.0002], ["Ga", 0.5078, 0.9983, 0.9992], ["Ga", 0.6725, 0.3396, 0.0005], ["Ga", 0.8351, 0.6703, 0.002], ["Ga", 0.833, 0.1678, 0.0039], ["N", 0.1669, 0.6668, 0.015], ["N", 0.3439, 0.003, 0.0138], ["N", 0.1695, 0.1668, 0.012], ["N", 0.3329, 0.4965, 0.012], ["N", 0.5001, 0.8278, 0.0127], ["N", 0.5016, 0.3371, 0.0111], ["N", 0.6692, 0.6676, 0.0149], ["N", 0.8413, 0.0049, 0.0123], ["N", 0.6686, 0.1699, 0.0137], ["N", 0.8379, 0.5031, 0.0152], ["N", 0.0024, 0.8373, 0.0144], ["N", 0.0045, 0.3364, 0.0105], ["Ga", 0.1669, 0.6664, 0.0547], ["Ga", 0.336, 0.0015, 0.054], ["Ga", 0.1668, 0.1669, 0.0527], ["Ga", 0.3335, 0.499, 0.0526], ["Ga", 0.4995, 0.832, 0.0533], ["Ga", 0.4999, 0.3347, 0.0527], ["Ga", 0.6662, 0.6659, 0.0542], ["Ga", 0.8348, 0.9994, 0.0537], ["Ga", 0.6657, 0.1671, 0.0542], ["Ga", 0.834, 0.5007, 0.0545], ["Ga", 0.9993, 0.8339, 0.0543], ["Ga", 0.0025, 0.3349, 0.0532], ["N", 0.0, 0.5, 0.067], ["N", 0.1667, 0.8333, 0.067], ["N", 0.0, 0.0, 0.067], ["N", 0.1667, 0.3333, 0.067], ["N", 0.3333, 0.6667, 0.067], ["N", 0.3333, 0.1667, 0.067], ["N", 0.5, 0.5, 0.067], ["N", 0.6667, 0.8333, 0.067], ["N", 0.5, 0.0, 0.067], ["N", 0.6667, 0.3333, 0.067], ["N", 0.8333, 0.6667, 0.067], ["N", 0.8333, 0.1667, 0.067], ["Ga", 0.0, 0.5, 0.1075], ["Ga", 0.1667, 0.8333, 0.1075], ["Ga", 0.0, 0.0, 0.1075], ["Ga", 0.1667, 0.3333, 0.1075], ["Ga", 0.3333, 0.6667, 0.1075], ["Ga", 0.3333, 0.1667, 0.1075], ["Ga", 0.5, 0.5, 0.1075], ["Ga", 0.6667, 0.8333, 0.1075], ["Ga", 0.5, 0.0, 0.1075], ["Ga", 0.6667, 0.3333, 0.1075], ["Ga", 0.8333, 0.6667, 0.1075], ["Ga", 0.8333, 0.1667, 0.1075], ["N", 0.1667, 0.6667, 0.1208], ["N", 0.3333, 1.0, 0.1208], ["N", 0.1667, 0.1667, 0.1208], ["N", 0.3333, 0.5, 0.1208], ["N", 0.5, 0.8333, 0.1208], ["N", 0.5, 0.3333, 0.1208], ["N", 0.6667, 0.6667, 0.1208], ["N", 0.8333, 1.0, 0.1208], ["N", 0.6667, 0.1667, 0.1208], ["N", 0.8333, 0.5, 0.1208], ["N", 0.0, 0.8333, 0.1208], ["N", 1.0, 0.3333, 0.1208], ["Ga", 0.1667, 0.6667, 0.1613], ["Ga", 0.3333, 1.0, 0.1613], ["Ga", 0.1667, 0.1667, 0.1613], ["Ga", 0.3333, 0.5, 0.1613], ["Ga", 0.5, 0.8333, 0.1613], ["Ga", 0.5, 0.3333, 0.1613], ["Ga", 0.6667, 0.6667, 0.1613], ["Ga", 0.8333, 1.0, 0.1613], ["Ga", 0.6667, 0.1667, 0.1613], ["Ga", 0.8333, 0.5, 0.1613], ["Ga", 0.0, 0.8333, 0.1613], ["Ga", 1.0, 0.3333, 0.1613], ["N", 0.0, 0.5, 0.1745], ["N", 0.1667, 0.8333, 0.1745], ["N", 0.0, 0.0, 0.1745], ["N", 0.1667, 0.3333, 0.1745], ["N", 0.3333, 0.6667, 0.1745], ["N", 0.3333, 0.1667, 0.1745], ["N", 0.5, 0.5, 0.1745], ["N", 0.6667, 0.8333, 0.1745], ["N", 0.5, 0.0, 0.1745], ["N", 0.6667, 0.3333, 0.1745], ["N", 0.8333, 0.6667, 0.1745], ["N", 0.8333, 0.1667, 0.1745], ["Ga", 0.0, 0.5, 0.215], ["Ga", 0.1667, 0.8333, 0.215], ["Ga", 0.0, 0.0, 0.215], ["Ga", 0.1667, 0.3333, 0.215], ["Ga", 0.3333, 0.6667, 0.215], ["Ga", 0.3333, 0.1667, 0.215], ["Ga", 0.5, 0.5, 0.215], ["Ga", 0.6667, 0.8333, 0.215], ["Ga", 0.5, 0.0, 0.215], ["Ga", 0.6667, 0.3333, 0.215], ["Ga", 0.8333, 0.6667, 0.215], ["Ga", 0.8333, 0.1667, 0.215], ["N", 0.1667, 0.6667, 0.2283], ["N", 0.3333, 1.0, 0.2283], ["N", 0.1667, 0.1667, 0.2283], ["N", 0.3333, 0.5, 0.2283], ["N", 0.5, 0.8333, 0.2283], ["N", 0.5, 0.3333, 0.2283], ["N", 0.6667, 0.6667, 0.2283], ["N", 0.8333, 1.0, 0.2283], ["N", 0.6667, 0.1667, 0.2283], ["N", 0.8333, 0.5, 0.2283], ["N", 0.0, 0.8333, 0.2283], ["N", 1.0, 0.3333, 0.2283], ["H", 0.3333, 1.0, 0.2494], ["H", 0.1667, 0.1667, 0.2494], ["H", 0.3333, 0.5, 0.2494], ["H", 0.5, 0.8333, 0.2494], ["H", 0.6667, 0.6667, 0.2494], ["H", 0.6667, 0.1667, 0.2494], ["H", 0.8333, 0.5, 0.2494], ["H", 0.0, 0.8333, 0.2494], ["H", 1.0, 0.3333, 0.2494], ["O", 0.6448, 0.7602, 0.7028], ["O", 0.8057, 0.1295, 0.6189], ["O", 0.2547, 0.5234, 0.763], ["O", 0.6786, 0.4629, 0.7021], ["O", 0.005, 0.5428, 0.7758], ["O", 0.2157, 0.0938, 0.6715], ["P", 0.4548, 0.5346, 0.847], ["O", 0.1254, 0.9656, 0.8169], ["O", 0.9117, 0.4566, 0.8751], ["O", 0.2827, 0.8664, 0.8807], ["O", 0.5675, 0.5064, 0.8319], ["Si", 0.9289, 0.3442, 0.855], ["O", 0.8638, 0.7232, 0.615], ["O", 0.2326, 0.8816, 0.7782], ["O", 0.5392, 0.3607, 0.7474], ["O", 0.4731, 0.9855, 0.7538], ["O", 0.0312, 0.7178, 0.7374], ["O", 0.4081, 0.9276, 0.9263], ["O", 0.8426, 0.655, 0.965], ["Si", 0.19, 0.8633, 0.8105], ["O", 0.4855, 0.2152, 0.6872], ["Si", 0.3556, 0.8976, 0.6337], ["O", 0.4766, 0.1894, 0.8403], ["O", 0.2062, 0.821, 0.6183], ["O", 0.2915, 0.9289, 0.6948], ["O", 0.1096, 0.1716, 0.8474], ["O", 0.6789, 0.6334, 0.7436], ["O", 0.427, 0.534, 0.7258], ["O", 0.1798, 0.8521, 0.9665], ["O", 0.7164, 0.3723, 0.9643], ["P", 0.1426, 0.3506, 0.6494], ["O", 0.9055, 0.6044, 0.6535], ["Si", 0.5483, 0.9218, 0.7356], ["O", 0.3164, 0.1163, 0.9617], ["Si", 0.3508, 0.0178, 0.7628], ["P", 0.9721, 0.5731, 0.746], ["O", 0.2436, 0.052, 0.8654], ["P", 0.3313, 0.812, 0.6918], ["O", 0.1973, 0.9514, 0.9213], ["O", 0.0972, 0.3929, 0.8605], ["Si", 0.1142, 0.0588, 0.6437], ["P", 0.8224, 0.8922, 0.844], ["O", 0.8159, 0.5427, 0.8158], ["O", 0.4839, 0.8866, 0.7041], ["Si", 0.3665, 0.0176, 0.8567], ["O", 0.1174, 0.4557, 0.9237], ["Si", 0.1097, 0.3043, 0.9279], ["O", 0.3512, 0.8006, 0.6601], ["Si", 0.7383, 0.6035, 0.8342], ["O", 0.6908, 0.845, 0.6149], ["Si", 0.6161, 0.7083, 0.9449], ["O", 0.69, 0.2337, 0.7149], ["Si", 0.0479, 0.3912, 0.7055], ["O", 0.8374, 0.254, 0.7577], ["O", 0.7354, 0.2495, 0.844], ["O", 0.2171, 0.1013, 0.617], ["Si", 0.7881, 0.4046, 0.8969], ["O", 0.6359, 0.3348, 0.8804], ["O", 0.2879, 0.3146, 0.7539], ["O", 0.5253, 0.5622, 0.9614], ["O", 0.7775, 0.2802, 0.9164], ["O", 0.173, 0.3061, 0.9583], ["Si", 0.3476, 0.0755, 0.6767], ["O", 0.7687, 0.7146, 0.6622], ["P", 0.2853, 0.4473, 0.7425], ["O", 0.6861, 0.4055, 0.6183], ["Si", 0.5736, 0.6805, 0.7312], ["P", 0.2683, 0.8616, 0.9112], ["O", 0.9618, 0.4178, 0.8238], ["O", 0.0231, 0.8759, 0.6531], ["O", 0.2415, 0.6755, 0.7043], ["Si", 0.1147, 0.0305, 0.8462], ["O", 0.5153, 0.5843, 0.8775], ["O", 0.712, 0.0326, 0.7295], ["Si", 0.6766, 0.4908, 0.7351], ["O", 0.5137, 0.7688, 0.9348], ["O", 0.8197, 0.5278, 0.9186], ["O", 0.874, 0.1976, 0.8761], ["O", 0.8085, 0.4903, 0.7485], ["Si", 0.8208, 0.1649, 0.9074], ["O", 0.0922, 0.1994, 0.6565], ["Si", 0.8196, 0.4436, 0.6378], ["O", 0.422, 0.6284, 0.8321], ["Si", 0.6792, 0.6846, 0.8848], ["O", 0.5204, 0.0712, 0.8738], ["O", 0.9935, 0.5342, 0.9603], ["O", 0.4859, 0.9345, 0.6144], ["O", 0.3502, 0.6379, 0.6186], ["O", 0.9116, 0.2337, 0.7079], ["O", 0.3965, 0.0462, 0.6473], ["P", 0.8966, 0.7343, 0.6454], ["O", 0.7565, 0.3412, 0.6648], ["P", 0.7927, 0.1955, 0.7302], ["O", 0.0016, 0.4841, 0.7236], ["O", 0.0534, 0.9875, 0.9598], ["P", 0.4188, 0.5752, 0.6358], ["O", 0.0824, 0.7032, 0.8184], ["O", 0.9616, 0.915, 0.8586], ["O", 0.7264, 0.8321, 0.9651], ["Si", 0.1762, 0.3092, 0.8664], ["O", 0.3965, 0.1591, 0.7822], ["O", 0.9448, 0.1834, 0.9285], ["Si", 0.8319, 0.5189, 0.9514], ["O", 0.2643, 0.6319, 0.9646], ["O", 0.1696, 0.7103, 0.9206], ["O", 0.5453, 0.7866, 0.7491], ["P", 0.1847, 0.9806, 0.9532], ["Si", 0.6736, 0.7827, 0.6706], ["O", 0.5854, 0.0069, 0.9653], ["O", 0.1816, 0.2831, 0.9002], ["Si", 0.1445, 0.5848, 0.9424], ["Si", 0.7995, 0.9897, 0.6295], ["O", 0.6942, 0.6947, 0.9177], ["O", 0.3356, 0.3861, 0.8543], ["O", 0.7578, 0.9466, 0.6622], ["O", 0.4874, 0.5105, 0.6189], ["O", 0.826, 0.0087, 0.8296], ["Si", 0.9657, 0.5472, 0.8086], ["O", 0.1801, 0.3833, 0.7174], ["O", 0.6843, 0.0148, 0.9145], ["O", 0.306, 0.4533, 0.6554], ["O", 0.5182, 0.6794, 0.6572], ["O", 0.1286, 0.365, 0.6187], ["Si", 0.6524, 0.3126, 0.6907], ["Si", 0.3849, 0.2424, 0.7551], ["O", 0.765, 0.6216, 0.8681], ["O", 0.7221, 0.8344, 0.8701], ["O", 0.9409, 0.4482, 0.6189], ["O", 0.3289, 0.9198, 0.8296], ["O", 0.7813, 0.762, 0.8244], ["Si", 0.5563, 0.9317, 0.9354], ["P", 0.602, 0.2175, 0.858], ["O", 0.9622, 0.0146, 0.6219], ["O", 0.3177, 0.0963, 0.7368], ["O", 0.0733, 0.4051, 0.6706]]}, "definitions": "The barrier for holes is the channel's valence edge less the insulator's, and that for electrons is the insulator's conduction edge less the channel's. By our own rule, the glass's valence edge passes over one filled level for every 20 anions, which in oxides usually puts it 0.2 to 0.7 eV under the highest, and with nitrogen can put it further. Its conduction edge passes over up to as many empty levels that are spread over fewer than ten atoms.", "run_times": ["r²SCAN and HSE06 on the channel's crystal (4 atoms): 11 s on 16 vCPUs (Intel Xeon).", "melt, quench and vibrations of the glass with PET-MAD, 6 runs (107 atoms): 1,689 to 2,292 s each on 4 vCPUs (AMD EPYC).", "r²SCAN relaxation of the glass in the DFT code, 6 runs (107 atoms): 137 to 376 s each on 16 vCPUs (AMD EPYC).", "levels of the glass in the DFT code, once with HSE06 and twice with dielectric-dependent PBE0, 6 runs (107 atoms): 205 to 397 s each on 16 vCPUs (AMD EPYC, Intel Xeon).", "melt and quench of the insulator on the channel with PET-MAD, 10 runs (303 atoms): 661 to 2,036 s each on 16 vCPUs (AMD EPYC, Intel Xeon).", "r²SCAN relaxation of the stack in the DFT code, 10 runs (393 atoms): 378 to 1,848 s each on 16 vCPUs (AMD EPYC, Intel Xeon)."]}